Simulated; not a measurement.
{"formula": "Sr2RhAgC", "space_group": "P4/mmm", "property": "relaxed structure and formation energy", "method": {"name": "r²SCAN", "program": "dft", "known_error": "On alloys and other crystals with few anions or none in our tests, it missed measured formation enthalpies by 0.05 eV per atom and volumes by 1.5% on average. Its competing phases and elements may have used any of our builds. Put on one zero, their energies agreed within 0.13 meV per atom in nine of ten, but about one magnetic run in fifty ended in another state."}, "notes": ["A learned potential took the relaxation's first steps, and DFT finished it. No distortion of lower symmetry was looked for, except any that an order of spins or orbitals brings, so the crystal may be unstable against one.", "The hull is built from a list of measured and predicted phases of these elements, in the same method. Most of those were relaxed by a learned potential and then loosely by DFT, which in a few left the potential's cell as it was.", "In our tests the cohesive energies of 22 transition metals missed by 0.4 eV per atom on average, and a compound carries its elements' errors in proportion.", "The states at the Fermi level are averaged over about 0.1 eV.", "Our list of phases has no other structure of this formula, so none was compared."], "structure": {"cell": {"a": 5.51, "c": 3.854}, "sites": [["Sr", "2e", 0, 0.5, 0.5], ["Rh", "1a", 0, 0, 0], ["Ag", "1c", 0.5, 0.5, 0], ["C", "1b", 0, 0, 0.5]], "relaxed_in": "r²SCAN", "before_relaxation": {"source": "a calculated one from the Alexandria database", "space_group": "P4/mmm", "cell": {"a": 5.542, "c": 3.893}, "sites": [["Sr", "2e", 0, 0.5, 0.5], ["Rh", "1a", 0, 0, 0], ["Ag", "1c", 0.5, 0.5, 0], ["C", "1b", 0, 0, 0.5]]}}, "values": {"formation_energy_eV_per_atom": -0.189, "energy_above_hull_meV_per_atom": 81, "cohesive_energy_eV_per_atom": 4.09, "band_gap_eV": 0.0, "states_at_fermi_level_per_eV_per_atom": 0.32, "unenhanced_sommerfeld_coefficient_mJ_per_K2_per_mol_of_atoms": 0.76, "density_g_per_cm3": 5.65, "volume_Å3_per_atom": 23.4, "magnetic_order": "none", "dimensions_of_bonding": 3, "is_polar": false, "nearest_neighbours_Å": {"Rh–C": 1.93, "Sr–C": 2.76, "Sr–Ag": 3.36}, "neighbours": {"Sr": "2 C at 2.76 Å (180° apart), 4 Rh at 3.36 Å and 4 Ag at 3.36 Å", "Rh": "2 C at 1.93 Å (180° apart) and 8 Sr at 3.36 Å", "Ag": "8 Sr at 3.36 Å", "C": "2 Rh at 1.93 Å (180° apart) and 4 Sr at 2.76 Å [CRh₂Sr₄ octahedron]"}, "shortest_distances_of_other_pairs_Å": {"Sr–Sr": 3.85, "Rh–Rh": 3.85, "Ag–Ag": 3.85, "Rh–Ag": 3.9}, "lowest_mixture_of_other_formulas": [{"formula": "Sr4Rh3C5", "space_group": "C2/m", "share_of_atoms": 0.48, "formation_energy_eV_per_atom": -0.253, "structure_is_from": "OQMD"}, {"formula": "SrAg", "space_group": "Pnma", "share_of_atoms": 0.4, "formation_energy_eV_per_atom": -0.289, "structure_is_from": "the Materials Project"}, {"formula": "SrRh2", "space_group": "Fd-3m", "share_of_atoms": 0.12, "formation_energy_eV_per_atom": -0.278, "structure_is_from": "the Materials Project"}], "energy_above_that_mixture_meV_per_atom": 81}, "notes_on_the_results": {"notes": ["The formation energy is relative to fcc Sr (ferromagnetic in r²SCAN, unlike the real metal; the moments lower that metal by about 8 meV per Sr atom), fcc Rh, fcc Ag and graphite.", "No lower state came from starting with parallel spins."]}, "run_times": {"relaxation_and_ground_state": ["The learned potential PET-MAD, first guess at the structure, which DFT may not use (5 atoms): 12 s on 4 vCPUs (AMD EPYC).", "r²SCAN single point, 5 runs (5 atoms): from 7 s (72 k-points, spin-polarised) to 14 s (784 k-points) on 4 vCPUs (AMD EPYC), summing to 52 s.", "r²SCAN relaxation (5 atoms, 320 k-points, 3 steps): 11 s on 4 vCPUs (AMD EPYC).", "r²SCAN single point with band energies (5 atoms, 350 k-points, bands at 194 k-points): 14 s on 4 vCPUs (Intel Xeon).", "Together these used 5.9 vCPU-minutes."]}}